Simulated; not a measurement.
{"formula": "Ni3PtAl4", "space_group": "P4/mmm", "property": "optical response and colour of a metal", "method": {"name": "r²SCAN", "program": "dft", "known_error": "In our tests on 21 metals, its reflectance near 633 nm missed the measured one by 4 percentage points in the median, but by 19 to 28 in copper, TiN and AuAl₂, and in an earlier test by 38 in VN."}, "notes": ["The spectrum is that of independent particles, without local fields or spin–orbit coupling. The free electrons' damping isn't calculated, but taken as 0.1 eV. The transitions between bands are smeared by 0.1 eV, and their lifetimes, which would smooth peaks and dips, are left out.", "A reflectance is a flat surface's at normal incidence, and the colour is that of its mirror reflection in daylight. They and ε are means over polarisations. The film is free-standing and has that mean ε, and the sunlight is AM1.5G. The sphere is far smaller than the wavelength, and a value for a range is a mean over photon energy. The dip is the lowest clear local minimum from 390 to 750 nm, and its place is only rough.", "The lowest plasmon is taken as the first energy at which ε₁ rises through zero with an ε₂ under 2, or under 5 if that zero is sharp. The strongest peak of energy loss can lie far higher. Over 8 eV ε₁ often grazes zero, so the plasmon can be many eV wide, and another zero could have counted. Its energy hasn't been tested against measurement."], "values": {"unscreened_plasma_energy_of_free_electrons_eV": 6.61, "least_unscreened_plasma_energy_over_polarisations_eV": 6.18, "polarisation_of_plasmon_and_onset": "none, as they are those of the mean ε", "lowest_plasmon_eV": 19.19, "interband_onset_eV": null, "reflectance_percent": {"450 nm": 50, "550 nm": 37, "633 nm": 36, "650 nm": 39}, "permittivity_at_633_nm": {"ε1": 0.15, "ε2": 7.0}, "dip_in_reflectance": {"wavelength_nm": 600, "reflectance_percent": 34}, "interband_ε2": {"0.5 eV": 49, "0.75 eV": 18, "1 eV": 7.6, "1.25 eV": 5.6, "1.5 eV": 5.3, "2 eV": 6.7, "3 eV": 11, "5 eV": 8.2}, "colour_CIELAB": {"L*": 68, "a*": 2, "b*": -13, "C*": 13}, "sunlight_absorbed_by_an_opaque_piece_percent": 37, "daylight_through_a_10_nm_film_percent": 41, "width_of_hyperbolic_range_eV": 0.0, "absorption_of_a_small_sphere_in_water_um2_per_um3": {"400 to 700 nm": 20, "700 to 1350 nm": 8.3}, "mean_interband_ε2_from_800_to_2500_nm": 14}, "structure": {"cell": {"a": 2.899, "c": 11.819}, "sites": [["Ni", "1a", 0, 0, 0], ["Ni", "2g", 0, 0, 0.2391], ["Pt", "1b", 0, 0, 0.5], ["Al", "2h", 0.5, 0.5, 0.1198], ["Al", "2h", 0.5, 0.5, 0.3582]], "relaxed_in": "r²SCAN", "starting_structure": "a calculated one from the Materials Project"}, "ground_state": {"method": "r²SCAN", "program": "dft", "energy_above_hull_meV_per_atom": 37, "magnetic_order": "none"}, "notes_on_the_results": {"notes": ["The free electrons' plasma energy is 6.61 eV (6.8 across c and 6.2 along c). The mean ε₁ first rises through zero at 1.95 eV, but with an ε₂ of 6.9 that is too damped to count as a plasmon. The lowest zero that is sharp, or has little loss, is the plasmon at 19.19 eV.", "Up to 8 eV, the mean ε₂ of the transitions between bands has local peaks of 15 at 2.6 eV and 9.5 at 6.1 eV. It is already over 1 at 0.3 eV, the lowest energy that is looked at, so no onset is given. A clear window, in which it stays under 1 just above the plasmon, is looked for only where the plasmon lies under 5 eV.", "At 633 nm, by axis, ε is 0.64 + 6.9i across c and −0.85 + 7.2i along c. Depending on the polarisation, it reflects 34% across c and 39% along c, a contrast of 5 points.", "Between 0.5 and 5 eV, a small sphere of it in water absorbs with its most prominent peak at 1.80 eV, where its cross-section for each volume is 30 μm² per μm³ and ε is −4.5 + 6.1i for the polarisation that absorbs most. By 5 eV that cross-section has risen further, to 49. The sphere's plasmon needs ε₁ near −3.5 and a small ε₂.", "From 3.28 eV to 3.60 eV, ε₁ is negative for one polarisation and positive for another, and that is the widest of several such stretches. But to count as hyperbolic it has to be larger in size than ε₂ in both, and no such range is 0.05 eV wide. Within that stretch it comes nearest at 3.42 eV, where ε is 0.81 + 7.7i across c and −0.89 + 8.9i along c.", "The remaining notes are on the crystal's structure and ground state.", "Another structure of this formula, one from OQMD in space group R3, lies 9 meV per atom below the crystal."]}, "run_times": {"this_property": ["r²SCAN single point with independent-particle optics (8 atoms, 576 k-points, 288-point k-mesh for the optics, 97 bands, k·p interpolation between the k-points): 64 s on 4 vCPUs (Intel Xeon 6975P-C)."]}}